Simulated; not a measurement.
{"formula": "LaUO2I2", "space_group": "P4mm", "property": "one free layer's structure and bands, and the energy to peel it off the crystal", "method": {"name": "r²SCAN+rVV10, with HSE06 for the gap that is marked so", "program": "dft", "known_error": "Layers with moments or a Hubbard U are all but untested against measurement, and in our tests of r²SCAN+rVV10 on others its exfoliation energies lay within the wide scatter of measurements for three crystals and 35% under the one measurement for a fourth, the gaps of 11 monolayers were on average a fifth narrower than tunnelling spectra give on a substrate (which itself narrows them), and the ionisation energies of three dichalcogenides were within 0.15 eV of the usual values on a substrate, so that with the narrow gaps their affinities came out 0.4 to 0.6 eV too large, while wide-gap BN's ionisation energy was 1.5 eV too small. Those tests were all without HSE06."}, "notes": ["The gap is called direct or indirect in the zone of the layer's magnetic cell.", "Here k is in the reciprocal vectors of the layer's cell.", "The f electrons may fill other orbitals in each run in HSE06 or with spin–orbit coupling, which isn't checked, so those gaps are less sure.", "The layer is polar, so its ionisation energies and affinities are for its lower face and then its upper one, by the heights in its structure.", "The layer's other figures leave out spin–orbit coupling.", "The free layer keeps the order of spins that it has within the crystal, and no other was tried.", "The crystal's spins or orbitals distort it. The bulk structure given here averages that out, but the layer keeps it, and its strain and contacts are counted from the distorted crystal.", "The shortest contact between the crystal's layers is I–I.", "The layer was relaxed with about 14 Å of vacuum between its images, keeping its symmetry, and wasn't tested for distortions or unstable vibrations.", "The space group and the ground state are the bulk crystal's, as are the sizes of the errors in the later notes, though their warnings about the method hold for the layer too.", "The remaining notes are on the crystal's structure and ground state.", "A partly filled 5f shell has several states in r²SCAN, and a calculation can end in one that is up to 0.1 eV per atom above the lowest, with another gap and another ranking of the magnetic orders.", "The ground state's moments on uranium are the spins alone, without the orbital moments that spin–orbit coupling brings. The real moments on uranium, and their order, may be quite different, or they may vanish.", "r²SCAN puts the filled 5f levels of uranium too high and the empty ones too low, so the real gap may be much wider than r²SCAN's, as it was by 1.5 to 2 eV in our tests of three dioxides.", "With spin–orbit coupling a gap in r²SCAN+rVV10 is usually too narrow, so it needn't be nearer the real one than the gap without.", "r²SCAN+rVV10 can choose the wrong magnetic order, or give one to a crystal that really has none."], "caution": "Some of these results are doubtful; see the notes after them.", "values": {"exfoliation_energy_meV_per_Å2": null, "layer_band_gap_eV": null, "layer_spacing_in_the_crystal_Å": 9.15, "shortest_contact_between_layers_Å": 4.21}, "structure": {"free_layer": {"layer_group_in_its_standard_setting": "pmm2", "cell": {"a": 4.099, "b": 16.256, "gamma": 90.0}, "columns": ["element", "x", "y", "height_Å", "moment_within_its_sphere_μB"], "atoms": [["La", 0.0, 0.25, -1.206, -0.02], ["La", 0.0, 0.75, -1.206, 0.02], ["La", 0.0, 0.0, -1.163, 0.0], ["La", 0.0, 0.5, -1.163, 0.0], ["U", 0.5, 0.1257, 1.251, -2.37], ["U", 0.5, 0.3743, 1.251, -2.37], ["U", 0.5, 0.6257, 1.251, 2.37], ["U", 0.5, 0.8743, 1.251, 2.37], ["O", 0.5, 0.25, 0.018, 0.01], ["O", 0.5, 0.75, 0.018, -0.01], ["O", 0.0, 0.126, 0.041, 0.01], ["O", 0.0, 0.374, 0.041, 0.01], ["O", 0.0, 0.626, 0.041, -0.01], ["O", 0.0, 0.874, 0.041, -0.01], ["O", 0.5, 0.0, 0.049, 0.0], ["O", 0.5, 0.5, 0.049, 0.0], ["I", 0.5, 0.1244, -3.1, 0.0], ["I", 0.5, 0.3756, -3.1, 0.0], ["I", 0.5, 0.6244, -3.1, 0.0], ["I", 0.5, 0.8756, -3.1, 0.0], ["I", 0.0, 0.0, 3.064, 0.0], ["I", 0.0, 0.5, 3.064, 0.0], ["I", 0.0, 0.25, 3.1, 0.01], ["I", 0.0, 0.75, 3.1, -0.01]], "relaxed_in": "r²SCAN+rVV10"}, "bulk_crystal": {"cell": {"a": 4.096, "c": 9.15}, "sites": [["La", "1a", 0, 0, 0], ["U", "1b", 0.5, 0.5, 0.2644], ["O", "2c", 0.5, 0, 0.1334], ["I", "1a", 0, 0, 0.4606], ["I", "1b", 0.5, 0.5, 0.7949]], "relaxed_in": "r²SCAN+rVV10", "starting_structure": "a calculated one from the Open Quantum Materials Database"}}, "ground_state": {"method": "r²SCAN+rVV10", "program": "dft", "energy_above_hull_meV_per_atom": 2, "magnetic_order": "antiferromagnetic"}, "notes_on_the_results": {"notes": ["Those differ slightly, which adds to the error of any difference between the runs, and can by itself fail a check.", "The state of the free layer is in doubt, since its electrons didn't keep to one state as it relaxed. So the relaxed layer's figures are unreliable, and none is given as a value. Its structure is given as its runs left it.", "The layer's gap comes out indirect, with its valence top at a point near k = (0.37, 0.44) and its conduction bottom at Γ, but by under 0.1 eV, too little for the method to settle.", "In HSE06, by the DFT code, at the same positions and without spin–orbit coupling or a dipole correction, the layer's gap is 1.83 eV. The crystal's gap in HSE06 is 1.80 eV.", "In the DFT code's r²SCAN+rVV10, with no dipole correction, the layer's gap is 0.56 eV with spin–orbit coupling and 0.75 eV without. The gaps alone don't show whether it has inverted the bands. The edges weren't searched for, so the gap with it may be narrower. The run with the coupling was started with the spins along the layer's normal.", "The cell given is the layer's magnetic one, with 2 times the area of its chemical cell.", "The remaining notes are on the crystal's structure and ground state.", "In its magnetic order, a distortion strains the crystal by up to 0.8% and shifts atoms by up to 0.01 Å, which is averaged out in the structure that is given.", "The ground state's band edges weren't searched for again with spin–orbit coupling, so its gap with that may be too wide."]}, "run_times": {"this_property": ["r²SCAN+rVV10 single point, 2 runs (24 atoms, 64 k-points, spin-polarised): 36 to 40 s each on 16 vCPUs (AMD EPYC).", "r²SCAN+rVV10 single point, 3 runs (24 atoms, spin-polarised): from 2.0 min (64 k-points) to 16 min (16 k-points, cell with vacuum) on 16 vCPUs (AMD EPYC), summing to 29 min.", "r²SCAN+rVV10 relaxation in a fixed cell, with its SCF unconverged (24 atoms, 16 k-points, spin-polarised, cell with vacuum): 10 min on 16 vCPUs (Intel Xeon).", "r²SCAN+rVV10 relaxation in a fixed cell, 24 runs (24 atoms, 16 k-points, spin-polarised, cell with vacuum): from 10 min (4 steps) to 70 min (6 steps) on 16 vCPUs, summing to 9.1 h.", "r²SCAN+rVV10 single point with band energies, 5 runs (24 atoms, spin-polarised, cell with vacuum): from 13 min (16 k-points, bands at 18 k-points) to 20 min (10 k-points, bands at 17 k-points) on 16 vCPUs, summing to 76 min.", "HSE06 single point with band energies, 3 runs (24 atoms, spin-polarised): from 15 min (12 k-points, bands at 3 k-points) to 44 min (4 k-points, bands at 2 k-points, cell with vacuum) on 32 vCPUs (Intel Xeon), summing to 85 min.", "HSE06 single point with band energies (24 atoms, 12 k-points, bands at 3 k-points, spin-polarised): 15 min on 16 vCPUs (AMD EPYC).", "PBEsol+U single point, 4 runs (24 atoms, 4 k-points, spin-polarised): from 21 s to 18 min (cell with vacuum) on 4 vCPUs, summing to 24 min.", "PBEsol+U search for the lowest filling of the orbitals, 2 runs (24 atoms, 4 k-points, spin-polarised, light settings): 7.4 min and 16 min (cell with vacuum) on 4 vCPUs.", "r²SCAN+rVV10+SOC single point with band energies (24 atoms, 10 k-points, bands at 17 k-points, cell with vacuum): 4.8 min on 16 vCPUs (Intel Xeon).", "Together these used 231 vCPU-hours."]}}